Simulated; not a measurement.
{"step": "Ir(C2H5)F5* + H* → IrF5* + C2H6*", "face": "Ir(111)", "about": "Part of a network of reactions for the thermal atomic layer deposition of Ir on itself. The slab was cut from the crystal at rev-vdW-DF2's lattice (a = 3.859 Å), and is 11.1 Å thick, with its lowest 67% of atoms held. In rev-vdW-DF2's tests of this slab with Cl, CO and an adatom, a finer k-mesh than the energies' moved an energy of adsorption by up to 0.02 eV (1.0%), a wider cell (where the site was the same) by 0.05 eV (2.3%), and more held layers by 0.06 eV (2.9%), where the percentages are of those energies' mean size.", "method": "Plane-wave PAW DFT in our DFT code. rev-vdW-DF2 made the structures and vibrations, from starts that learned potentials proposed, and r²SCAN+rVV10, optB88-vdW and RPBE are single points on those structures. optB88-vdW is close kin to rev-vdW-DF2, so their agreement shows little, and RPBE has no dispersion, so it binds large fragments too weakly. A star marks what is adsorbed. Each fragment is alone in its cell on a clean face, where a film that grows is crowded and rough. Energies are electronic, with no zero-point energy unless they say so. The slab is Ir96, with its lowest 64 atoms held, in a cell of 1.03 nm² by 30 Å, with a dipole correction. Its k-mesh is 2×2 shifted for structures and 3×3 shifted for energies, which are extrapolated from a Gaussian smearing of 0.2 eV. Each energy had a search for lower electronic states. rev-vdW-DF2's also tested for a magnet, and the other methods have spin only where it found one. Wavenumbers are with the slab held still, so by the reduced mass the stretch of a bond to one of its atoms is too low, by up to about half where that atom is much the lighter. Reactants and products are each at their lowest found, and apart, from runs that aren't among those timed here. Atoms count as bonded within 1.22 times the sum of their covalent radii plus 0.1 Å, and hollows of different stacking aren't told apart.", "search": "The learned potential PET-MAD began 36 scans and 80 guesses with the bonds half made, and refined the lowest, which it also tried at 24 other places. Another learned potential climbed from 32 copies of the lowest tops. DFT tried 1 of the lowest paths, and a lower one may exist. Moves between sites and conformers are taken to be faster than the step. One calculator jumped between all these structures, which is the likely cause of any warning on its trajectory's energy.", "known_errors": ["Against 15 barriers of small molecules on Ru, Rh, Ir and NiAl, derived from measurements (three are those of functionals that match molecular beams, one of them RPBE), the mean absolute error was 0.41 eV (46% of the mean size) in rev-vdW-DF2, 0.50 (55%) in r²SCAN+rVV10, 0.35 (39%) in optB88-vdW and 0.16 (18%) in RPBE. On average rev-vdW-DF2 put the 7 from the gas 0.56 eV (77%) too low, the 5 splittings on the surface 0.29 eV (31%) too low and the 3 recombinations 0.28 eV (22%) too high. In rev-vdW-DF2, 29 differences between them of over 0.2 eV (0.87 on average) were 58% off, and 86% had the right sign. So rev-vdW-DF2 missed our pass mark (0.2 eV and 25%, with differences under 50% off and 85% right in sign). RPBE met it. Trends between faces are barely tested. No measured case had a halogen, a precursor or a large ligand, or was on Mo or a silicide.", "In all 26 whole reactions that were checked against tabulated enthalpies (of metal halides, carbonyls and RuO₄), all four methods put the way from the gaseous precursor to the film too far uphill, by a mean 1.6 to 1.9 eV a molecule (47% to 57% of the mean size). Their spread doesn't show this error, and how it's shared among the steps is unknown.", "A random 162 steps were searched again on PET-MAD alone, about three times as hard and from another seed. In rev-vdW-DF2 its top was over 0.1 eV lower (about 14% of a typical barrier) in 24, and that much higher in 11. Only 10 of the lower ones were converged saddles that lead to the products, and those were at most 0.5 eV lower.", "As a test of the program alone, VASP made r²SCAN+rVV10 single points on the same structures for 1099 steps of smaller fragments without spin. Its barriers differed from our DFT code's by a mean 0.004 eV (0.6% of their mean size), and by at most 0.03."], "outcome": "The top is a saddle that was converged on DFT's forces, with a negative curvature along its mode. DFT relaxations from its two sides gave the structures before and after it. Those could stop at 0.05 eV/Å, so either may be a shelf and no true minimum. It's the highest point of a path of several stages, not all of which DFT followed.", "top_above_the_reactants_eV": {"rev-vdW-DF2": 1.08, "r²SCAN+rVV10": 1.25, "optB88-vdW": 1.07, "RPBE": 1.31, "range": "0.24 eV, 20% of their mean size (0.18 eV without RPBE)"}, "reaction_energy_eV": {"rev-vdW-DF2": -0.16, "r²SCAN+rVV10": -0.08, "optB88-vdW": -0.11, "RPBE": 0.05, "range": "0.21 eV, of values near zero (0.08 eV without RPBE)", "signs": "differ, but only by RPBE's"}, "rates": {"about": "By transition-state theory, at kT/h over the highest in free energy of the top and the two sides, with no tunnelling, diffusion or count of equivalent paths. Where two fragments meet, a constant is per site, and is to be multiplied by both coverages. The adsorbate's atoms vibrate harmonically on a rigid slab, with imaginary modes and those under 50 cm⁻¹ raised to that, which understates the entropy of what is loosely bound.", "°C": [200, 300, 400], "forward": {"rev-vdW-DF2_zero_point_change_to_the_top_eV": 0.05, "rev-vdW-DF2_prefactor_over_the_top_at_300_°C_per_s": "5.1e+12", "log10_rate_constant_per_s": {"rev-vdW-DF2": [0.7, 2.8, 4.3], "r²SCAN+rVV10": [-1.1, 1.3, 3.0], "optB88-vdW": [0.8, 2.9, 4.4], "RPBE": [-1.8, 0.8, 2.5], "range": [2.6, 2.1, 1.9], "range_without_RPBE": [1.9, 1.6, 1.4]}}, "backward": {"rev-vdW-DF2_zero_point_change_to_the_top_eV": -0.01, "rev-vdW-DF2_prefactor_over_the_top_at_300_°C_per_s": "1.9e+11", "log10_rate_constant_per_s": {"rev-vdW-DF2": [-1.9, 0.4, 2.0], "r²SCAN+rVV10": [-2.8, -0.3, 1.4], "optB88-vdW": [-1.1, 1.0, 2.5], "RPBE": [-2.1, 0.2, 1.8], "range": [1.7, 1.3, 1.1], "range_without_RPBE": [1.7, 1.3, 1.1]}}}, "in_rev-vdW-DF2": {"apart": {"Ir(C2H5)F5*": "F to 1 Ir (×3)", "H*": "H to 1 Ir", "IrF5*": "Ir to 2 Ir; F to 1 Ir (×4)", "C2H6*": "no bond to the slab"}, "along_the_path": {"before": {"eV_against_the_top_on_the_structures_mesh": -0.19, "parting_Ir1–C2_Å": 2.41, "forming_C2–H14_Å": 1.22, "bonded": "Ir to 1 Ir; F to 1 Ir (×3)"}, "top": {"eV_against_the_top_on_the_structures_mesh": 0.0, "parting_Ir1–C2_Å": 3.07, "forming_C2–H14_Å": 1.15, "bonded": "Ir to 1 Ir; F to 1 Ir (×3)"}, "after": {"eV_against_the_top_on_the_structures_mesh": -1.45, "parting_Ir1–C2_Å": 5.02, "forming_C2–H14_Å": 1.1, "bonded": "Ir to 1 Ir; F to 1 Ir (×3)"}}, "at_the_top": {"bonds_to_the_slab_Å": {"Ir1–Ir(s)": [2.77], "F9–Ir(s)": [2.17], "F12–Ir(s)": [2.05], "F13–Ir(s)": [2.05]}, "own_bonds_Å": {"C2–C5": 1.51, "Ir1–F9": 2.04, "Ir1–F10": 1.9, "Ir1–F11": 1.9, "Ir1–F12": 2.16, "Ir1–F13": 2.15, "C2–H14": 1.15}, "bader_charge_e": -1.02, "bader_charges_e": {"Ir1": 1.55, "C2": 0.02, "C5": 0.03, "F9": -0.54, "F10": -0.5, "F11": -0.51, "F12": -0.57, "F13": -0.57}, "work_function_eV": {"clean": 5.75, "with_it": 6.28}, "d_band_centre_of_the_bonded_atoms_when_clean_eV": -2.13, "largest_move_of_a_slab_atom_Å": 0.1, "wavenumbers_cm-1": "118i 40 51 63 77 89 100 114 127 149 179 182 185 223 237 251 265 271 306 363 414 459 472 568 604 775 793 1001 1101 1163 1256 1330 1351 1402 1415 1436 2384 2914 2918 2973 3020 3042", "structure_Å": "Ir1 0.00 0.00 2.77; C2 -1.62 2.52 3.45; H3 -0.99 2.61 4.34; H4 -1.50 3.43 2.82; C5 -3.06 2.17 3.73; H6 -3.65 2.08 2.81; H7 -3.14 1.22 4.29; H8 -3.52 2.96 4.35; F9 0.99 -1.68 2.19; F10 0.94 1.00 4.08; F11 -1.29 -0.39 4.11; F12 -1.47 -1.38 2.00; F13 1.92 0.60 2.00; H14 -1.13 1.71 2.81; Ir(s) -0.35 0.61 0.09; Ir(s) 1.07 -1.83 0.03; Ir(s) -1.70 -1.77 0.01; Ir(s) 2.40 0.60 0.01"}}, "notes": ["Past the top further bonds part, to give IrF4* + C2H6* + F*, so the path doesn't end at the equation's products, and any backward rate follows only from detailed balance."], "run_times": ["a search for a fragment's poses with the learned potential PET-MAD (109 atoms): 898 s on 16 vCPUs (AMD EPYC).", "a search for a step's saddles with the learned potential PET-MAD (110 atoms): 6,243 s on 16 vCPUs (AMD EPYC).", "rev-vdW-DF2 search for a saddle and its ends in our DFT code, with the learned potential PET-MAD choosing the steps (110 atoms): 5,591 s on 16 vCPUs (AMD EPYC).", "rev-vdW-DF2 relaxation of a slab in our DFT code (96 atoms): 58 s on 16 vCPUs (AMD EPYC).", "rev-vdW-DF2 single point on a slab in our DFT code, with a search for lower electronic states, 3 runs (96 to 110 atoms): 37 to 1,143 s each on 16 vCPUs (AMD EPYC).", "r²SCAN+rVV10 single point on a slab in our DFT code, with a search for lower electronic states, 2 runs (96 to 110 atoms): 276 to 1,375 s each on 16 vCPUs (AMD EPYC, Intel Xeon).", "optB88-vdW single point on a slab in our DFT code, with a search for lower electronic states, 2 runs (96 to 110 atoms): 70 to 100 s each on 16 vCPUs (AMD EPYC).", "RPBE single point on a slab in our DFT code, with a search for lower electronic states, 2 runs (96 to 110 atoms): 52 to 119 s each on 16 vCPUs (AMD EPYC, Intel Xeon).", "searches for saddles and their ends with a learned potential, and not DFT (110 atoms): 8 s on one shared H100.", "rev-vdW-DF2 force constants of an adsorbate by finite differences in our DFT code, 3 runs (110 atoms): 1,254 to 1,950 s each on 16 vCPUs (AMD EPYC, Intel Xeon)."]}